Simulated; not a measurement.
{"formula": "Sc3IrO", "space_group": "Cmcm", "property": "surface energy and work function", "of": {"face": "(0 0 1)", "terminations": ["ScIr, with Sc at 1.61 Å beneath it as cut", "Sc, with O at 0.51 Å beneath it as cut"]}, "method": {"name": "r²SCAN on a slab", "program": "dft", "known_error": "In our r²SCAN tests, work functions were 0.2 eV too low on average and up to 0.7 (37 faces of 16 crystals), and five elements' mean surface energies within 21% of measurement; compounds' are untested."}, "notes": ["The surface stress is rough: in our test on one face of a metal, it went from 0.8 to 1.9 N/m with the mesh and the thickness.", "The cut breaks 26.3 Sc–Sc (3.15 to 3.24 Å), 15.8 Sc–Ir (2.73 to 2.90 Å) and 5.3 Sc–O (2.21 Å) bonds per nm², for the two new faces together.", "The slab's two sides differ, so its energy and stress are their means, and any pair of numbers is in the order of the terminations.", "The slab is bare and stoichiometric. A learned potential (PET-OMat) chose its cut and starting positions, from which r²SCAN relaxed it, with its middle held. A reconstruction may have been missed, and no other thickness was tried.", "The values leave out spin–orbit coupling."], "caution": "The crystal's structure or ground state is in some doubt; see the notes after the results.", "structure": {"cell": {"a": 3.294, "b": 11.535, "c": 8.476}, "sites": [["Sc", "4c", 0, 0.0531, 0.25], ["Sc", "8f", 0, 0.3665, 0.0598], ["Ir", "4c", 0, 0.74, 0.25], ["O", "4a", 0, 0, 0]], "relaxed_in": "r²SCAN", "starting_structure": "a calculated one from the Alexandria database", "slab": {"atoms": 20, "thickness_A": 17.0, "surface_cell": {"a": 3.29, "b": 6.0, "gamma": 74.1}}}, "values": {"mean_surface_energy_J_per_m2": 1.66, "work_function_eV": [3.55, 3.16], "mean_tensile_surface_stress_averaged_over_directions_N_per_m": 1.2, "outer_atoms_move_out_from_slab_middle_A": [{"Sc": -0.05, "Ir": -0.2}, {"Sc": -0.23}]}, "ground_state": {"method": "r²SCAN", "program": "dft", "energy_above_hull_meV_per_atom": 40, "magnetic_order": "none"}, "notes_on_the_results": {"notes": ["Another cut of this face gives 1.46 J/m².", "The remaining notes are on the crystal's structure and ground state.", "Another structure of this formula, one built by analogy with a form of Sc₃AuO, in space group R-3c, lies 21 meV per atom below the crystal."]}, "run_times": {"this_property": ["The learned potential PET-OMat, first guess at the structure, which DFT may not use (10 atoms): 6 s on 4 vCPUs (AMD EPYC).", "The learned potential PET-OMat, screening and relaxations of candidate slabs, 4 runs (at most 112 atoms): from 32 s (1 face) to 4.3 min (13 faces) on 16 vCPUs, summing to 7.1 min.", "r²SCAN relaxation in a fixed cell (50 atoms, 25 k-points, cell with vacuum, 6 steps): 56 s on 16 vCPUs (AMD EPYC).", "r²SCAN single point, 2 runs: 15 s (10 atoms, 1,456 k-points) and 49 s (50 atoms, 56 k-points, cell with vacuum) on 16 vCPUs (AMD EPYC).", "r²SCAN single point (20 atoms, 720 k-points): 81 s on 4 vCPUs (AMD EPYC 9R45).", "r²SCAN relaxation in a fixed cell, 3 runs (cell with vacuum, 6 steps): from 49 s (20 atoms, 121 k-points) to 1.8 min (70 atoms, 20 k-points) on 16 vCPUs, summing to 3.8 min.", "r²SCAN single point, 5 runs: from 44 s (10 atoms, 1,360 k-points) to 88 s (70 atoms, 35 k-points, cell with vacuum) on 16 vCPUs, summing to 6.1 min.", "Together these used 5.2 vCPU-hours.", "These runs were for 4 cuts of its faces together."]}}